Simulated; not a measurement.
{"material": "amorphous La₁O₀.₉₁N₀.₃₉ on GaAs", "family": "amorphous insulators on silicon, germanium and other cubic channels", "design": {"channel": "GaAs", "host": "La", "guest": null, "share": 0.2, "nitrogen": 0.3}, "what": "one periodic stack of amorphous La₁O₀.₉₁N₀.₃₉ and GaAs(001), with two interfaces", "formula": "Ga48La51As40N23O54", "method": "A stack is periodic, with two abrupt interfaces on GaAs(001), and has no native oxide, interlayer, hydrogen or fixed charge. Both of the channel's faces end in Ga. The insulator has just enough extra anions to take the electrons of the faces' cut bonds. The insulator was melted and quenched between the faces by the learned potential PET-MAD, with every mass set to 25 u, under restraints that keep the channel whole, its back bonds free of anions, the anions apart and the film unpolarised. Then r²SCAN relaxed it for up to about eight steps at one k-point, with the channel's inner planes held, and lined up the two sides by the potentials at their atoms. The insulator's edges are medians over 6 cells of the glass alone, which PET-MAD quenched and r²SCAN relaxed. They are from PBE0 with 1/ε∞ of exact exchange, in one snapshot of PET-MAD's zero-point and 300 K vibrations. The channel's edges are HSE06's at r²SCAN's lattice, with the valence edge raised as spin–orbit coupling raises r²SCAN's. The code is our DFT code, but for the channel's lattice and spin–orbit shift and the glass's ε∞, which are VASP's.", "check_against_measurements": {"summary": "This method failed its check, against internal photoemission from one group on 12 channels and photoemission from seven groups on silicon. Between channels, a change in the insulator's conduction edge over the channel's valence edge was 0.68 eV off (root mean square), where 0.5 was allowed and predicting no change gives 0.70. A change of insulator was 0.69 eV off for electrons, against 0.64, and 0.87 for holes, against 0.92. Without silica, both were about twice as far off as predicting no change. Against internal photoemission, the conduction edges of insulators other than silica lay 0.5 eV too low on silicon, on average, and 0.5 eV too high on germanium. Barriers for holes were 0.7 eV too high on average, and Al₂O₃'s and HfO₂'s on silicon 0.9 to 2.3 eV too high. Nine of the alloy channels weren't compared, SiGe among them. The channel's gap, which the barrier for electrons subtracts, is unchecked, as are the density, the permittivity and the bonds.", "properties": {}}, "caveats": ["The potential feels no long-range field, and it sets where the ions near the interface end up, and so the interface's dipole. Melting eight pairs again in r²SCAN moved their mean barriers by up to 0.7 eV, and the standard errors leave that out.", "A stack has a gap if r²SCAN gives it over 0.3 eV at its one k-point. The others are averaged in, and the mean is unsound if they are the majority.", "By our own rule, a cell is partly crystallised if its cations' strongest Bragg peak is over half a perfect crystal's. Glassy ones have 0.15 to 0.4 of it, and some lie between.", "The hybrid's gaps of these glasses can miss those of real films by about 2 eV either way. Silica's is 9.9 eV against a measured 8.9 (Afanas'ev and Stesmans, 2000)."], "against_photoemission": "This very pair wasn't compared. In the check's AlLaO₃ on GaAs, the insulator's conduction edge over the channel's valence edge is 0.48 eV above one group's measured value, and the barrier for holes is 0.13 eV below what follows from that group's gap of the insulator. Nitrogen moves the valence edge, and this design may miss by another amount.", "this_stack": {"electron_barrier_ev": 0.582, "hole_barrier_ev": 0.984, "r2scan_gap_at_one_k_point_ev": 1.232}, "mean_of_all_stacks": {"electron_barrier_ev": 0.807, "hole_barrier_ev": 0.76, "percent_with_a_gap": 70.0}, "partly_crystallised": false, "strongest_bragg_peak_of_the_cations": 0.303, "mean_atom_of_the_channel_faces": {"bonds_to_insulator_anions": 1.812, "bonds_to_insulator_cations": 0.0, "bonds_along_the_face": 0.0, "share_with_under_four_bonds": 0.25}, "largest_force_left_ev_angstrom": 0.112, "quench_ps": 13.8, "structure_from_learned_potential": {"lattice_angstrom": [[11.336, 0.0, 0.0], [0.0, 11.336, 0.0], [0.0, 0.0, 35.414]], "sites_fractional": [["Ga", 0.003, 0.9522, 0.411], ["Ga", 0.2551, 0.2883, 0.394], ["Ga", 0.9891, 0.5005, 0.3947], ["Ga", 0.2938, 0.7836, 0.4064], ["Ga", 0.5012, 0.9941, 0.403], ["Ga", 0.7008, 0.1782, 0.3928], ["Ga", 0.488, 0.4881, 0.3999], ["Ga", 0.7766, 0.7849, 0.4118], ["As", 0.1141, 0.3842, 0.3544], ["As", 0.3728, 0.1294, 0.3621], ["As", 0.1364, 0.8705, 0.3634], ["As", 0.3871, 0.6378, 0.3623], ["As", 0.6308, 0.3663, 0.3638], ["As", 0.8861, 0.1119, 0.3655], ["As", 0.6341, 0.8746, 0.3633], ["As", 0.8635, 0.6373, 0.3639], ["Ga", 0.9924, 0.2439, 0.3192], ["Ga", 0.2502, 0.0026, 0.3216], ["Ga", 0.0033, 0.752, 0.322], ["Ga", 0.2584, 0.5128, 0.3202], ["Ga", 0.4983, 0.2499, 0.3208], ["Ga", 0.7511, 0.9979, 0.321], ["Ga", 0.5086, 0.7554, 0.3207], ["Ga", 0.7508, 0.4995, 0.3214], ["As", 0.125, 0.125, 0.2801], ["As", 0.375, 0.375, 0.2801], ["As", 0.125, 0.625, 0.2801], ["As", 0.375, 0.875, 0.2801], ["As", 0.625, 0.125, 0.2801], ["As", 0.875, 0.375, 0.2801], ["As", 0.625, 0.625, 0.2801], ["As", 0.875, 0.875, 0.2801], ["Ga", 0.0, 0.0, 0.2401], ["Ga", 0.25, 0.25, 0.2401], ["Ga", 0.0, 0.5, 0.2401], ["Ga", 0.25, 0.75, 0.2401], ["Ga", 0.5, 0.0, 0.2401], ["Ga", 0.75, 0.25, 0.2401], ["Ga", 0.5, 0.5, 0.2401], ["Ga", 0.75, 0.75, 0.2401], ["As", 0.125, 0.375, 0.2001], ["As", 0.375, 0.125, 0.2001], ["As", 0.125, 0.875, 0.2001], ["As", 0.375, 0.625, 0.2001], ["As", 0.625, 0.375, 0.2001], ["As", 0.875, 0.125, 0.2001], ["As", 0.625, 0.875, 0.2001], ["As", 0.875, 0.625, 0.2001], ["Ga", 0.0, 0.25, 0.1601], ["Ga", 0.25, 0.0, 0.1601], ["Ga", 0.0, 0.75, 0.1601], ["Ga", 0.25, 0.5, 0.1601], ["Ga", 0.5, 0.25, 0.1601], ["Ga", 0.75, 0.0, 0.1601], ["Ga", 0.5, 0.75, 0.1601], ["Ga", 0.75, 0.5, 0.1601], ["As", 0.125, 0.125, 0.12], ["As", 0.375, 0.375, 0.12], ["As", 0.125, 0.625, 0.12], ["As", 0.375, 0.875, 0.12], ["As", 0.625, 0.125, 0.12], ["As", 0.875, 0.375, 0.12], ["As", 0.625, 0.625, 0.12], ["As", 0.875, 0.875, 0.12], ["Ga", 0.9963, 0.0034, 0.0794], ["Ga", 0.2457, 0.2526, 0.0799], ["Ga", 0.9982, 0.5034, 0.0814], ["Ga", 0.2492, 0.7568, 0.078], ["Ga", 0.5008, 0.9978, 0.0779], ["Ga", 0.745, 0.2497, 0.0782], ["Ga", 0.5029, 0.4989, 0.0782], ["Ga", 0.7518, 0.7469, 0.0794], ["As", 0.1148, 0.3803, 0.0405], ["As", 0.359, 0.1245, 0.0367], ["As", 0.1224, 0.8879, 0.0383], ["As", 0.3874, 0.6371, 0.0371], ["As", 0.6177, 0.3659, 0.0351], ["As", 0.8688, 0.1248, 0.037], ["As", 0.6316, 0.8668, 0.0362], ["As", 0.8776, 0.6191, 0.0394], ["Ga", 0.9851, 0.2617, 0.9958], ["Ga", 0.1887, 0.0554, 0.9943], ["Ga", 0.9882, 0.7648, 0.0019], ["Ga", 0.2772, 0.4793, 0.0101], ["Ga", 0.4269, 0.2685, 0.9902], ["Ga", 0.7889, 0.9581, 0.9953], ["Ga", 0.5594, 0.7031, 0.9932], ["Ga", 0.7628, 0.4882, 0.9966], ["La", 0.969, 0.9493, 0.6529], ["O", 0.3882, 0.2245, 0.7193], ["La", 0.7668, 0.7433, 0.924], ["N", 0.8884, 0.5907, 0.8997], ["La", 0.6065, 0.3061, 0.4748], ["N", 0.258, 0.0433, 0.5224], ["La", 0.9549, 0.4215, 0.5293], ["La", 0.464, 0.0266, 0.7394], ["N", 0.4201, 0.8954, 0.7972], ["O", 0.4637, 0.9823, 0.8924], ["O", 0.6411, 0.083, 0.766], ["N", 0.4769, 0.3931, 0.5374], ["O", 0.6892, 0.7526, 0.4549], ["O", 0.5343, 0.8497, 0.5149], ["O", 0.9509, 0.6498, 0.5371], ["La", 0.0134, 0.2253, 0.7771], ["N", 0.6373, 0.7289, 0.8559], ["O", 0.5231, 0.495, 0.4517], ["La", 0.9951, 0.2447, 0.4436], ["O", 0.6904, 0.0286, 0.9585], ["O", 0.3125, 0.1724, 0.8598], ["La", 0.5077, 0.1814, 0.877], ["N", 0.8147, 0.8086, 0.6358], ["O", 0.6517, 0.3631, 0.8952], ["O", 0.1626, 0.3472, 0.7511], ["N", 0.0391, 0.9181, 0.586], ["N", 0.2005, 0.977, 0.6639], ["La", 0.0235, 0.6897, 0.471], ["La", 0.1859, 0.152, 0.6979], ["La", 0.826, 0.7811, 0.5707], ["O", 0.0858, 0.0391, 0.8022], ["La", 0.2085, 0.0317, 0.5986], ["O", 0.2212, 0.7053, 0.4475], ["N", 0.6162, 0.1002, 0.4297], ["La", 0.7066, 0.2246, 0.9624], ["La", 0.2861, 0.0964, 0.4582], ["O", 0.8138, 0.9579, 0.5346], ["N", 0.1882, 0.2717, 0.4427], ["La", 0.3174, 0.4825, 0.5723], ["O", 0.3517, 0.4084, 0.4088], ["N", 0.8487, 0.3365, 0.581], ["La", 0.7057, 0.2393, 0.8061], ["O", 0.5917, 0.0493, 0.6861], ["La", 0.9135, 0.0253, 0.8526], ["La", 0.5083, 0.4681, 0.934], ["O", 0.8256, 0.2799, 0.7545], ["N", 0.6554, 0.5879, 0.9682], ["O", 0.2261, 0.6157, 0.6221], ["O", 0.9032, 0.2344, 0.8329], ["O", 0.4152, 0.2395, 0.4807], ["O", 0.0891, 0.699, 0.964], ["N", 0.094, 0.1673, 0.9694], ["O", 0.4124, 0.5616, 0.8826], ["O", 0.2316, 0.7879, 0.8774], ["La", 0.8973, 0.6472, 0.6779], ["O", 0.9152, 0.8464, 0.8845], ["O", 0.6886, 0.0872, 0.8505], ["O", 0.0575, 0.6978, 0.8008], ["O", 0.0713, 0.0468, 0.4489], ["La", 0.6092, 0.6239, 0.495], ["N", 0.1522, 0.2562, 0.6447], ["O", 0.2785, 0.537, 0.8], ["La", 0.6322, 0.8216, 0.6762], ["La", 0.1393, 0.7274, 0.5706], ["La", 0.6515, 0.4351, 0.5727], ["La", 0.324, 0.8306, 0.4944], ["La", 0.7673, 0.1406, 0.7088], ["O", 0.5139, 0.7829, 0.9482], ["O", 0.4028, 0.4039, 0.6335], ["La", 0.206, 0.5764, 0.8598], ["La", 0.0324, 0.0067, 0.5171], ["La", 0.2287, 0.4616, 0.6664], ["O", 0.9854, 0.478, 0.4455], ["O", 0.5923, 0.2249, 0.5966], ["N", 0.8886, 0.8539, 0.9703], ["N", 0.9078, 0.8484, 0.4378], ["O", 0.2587, 0.6255, 0.7161], ["N", 0.8476, 0.8859, 0.8035], ["N", 0.3866, 0.9044, 0.4312], ["O", 0.4436, 0.8321, 0.7145], ["O", 0.5126, 0.3165, 0.8177], ["O", 0.4902, 0.7632, 0.6393], ["La", 0.0904, 0.8739, 0.9257], ["O", 0.9043, 0.5513, 0.7395], ["La", 0.8757, 0.6994, 0.8357], ["La", 0.9529, 0.3158, 0.6391], ["O", 0.7012, 0.6424, 0.7002], ["La", 0.4463, 0.7783, 0.8859], ["La", 0.8582, 0.4, 0.8781], ["O", 0.6503, 0.6488, 0.5622], ["La", 0.099, 0.5574, 0.7554], ["N", 0.3423, 0.3991, 0.9704], ["La", 0.0263, 0.5158, 0.946], ["La", 0.3718, 0.3695, 0.7734], ["La", 0.0067, 0.8896, 0.7623], ["La", 0.7705, 0.1435, 0.576], ["O", 0.9981, 0.8026, 0.7021], ["O", 0.9511, 0.2137, 0.5039], ["N", 0.5024, 0.2122, 0.9457], ["N", 0.1635, 0.4583, 0.5291], ["La", 0.5153, 0.2557, 0.6598], ["O", 0.6798, 0.325, 0.6895], ["O", 0.264, 0.9796, 0.9537], ["La", 0.7186, 0.4794, 0.7385], ["N", 0.871, 0.3713, 0.9691], ["La", 0.6347, 0.9156, 0.8178], ["La", 0.297, 0.7886, 0.6644], ["La", 0.6763, 0.9599, 0.4848], ["La", 0.2546, 0.9874, 0.8406], ["La", 0.3968, 0.7064, 0.7637], ["O", 0.1201, 0.8172, 0.5099], ["O", 0.8538, 0.128, 0.6426], ["La", 0.4834, 0.7798, 0.5766], ["O", 0.6312, 0.1465, 0.5193], ["N", 0.1044, 0.4177, 0.8926], ["La", 0.1817, 0.2262, 0.9106], ["O", 0.5231, 0.5325, 0.7702], ["O", 0.7682, 0.4764, 0.8215], ["O", 0.3503, 0.6725, 0.5406], ["O", 0.7234, 0.4487, 0.5093], ["O", 0.0246, 0.4882, 0.6654], ["La", 0.4472, 0.1898, 0.5451], ["La", 0.2977, 0.4229, 0.4758], ["La", 0.4704, 0.9894, 0.9595], ["O", 0.2983, 0.853, 0.5953], ["O", 0.099, 0.0444, 0.8848], ["O", 0.9822, 0.0869, 0.7239], ["La", 0.5796, 0.5275, 0.8366]]}, "structure_after_r2scan": {"lattice_angstrom": [[11.336, 0.0, 0.0], [0.0, 11.336, 0.0], [0.0, 0.0, 35.414]], "sites_fractional": [["Ga", 0.0062, 0.9587, 0.4115], ["Ga", 0.2576, 0.288, 0.3908], ["Ga", 0.0037, 0.5076, 0.3955], ["Ga", 0.2928, 0.7859, 0.4056], ["Ga", 0.5012, 0.993, 0.4017], ["Ga", 0.6967, 0.1805, 0.3932], ["Ga", 0.4899, 0.4908, 0.3993], ["Ga", 0.7803, 0.7876, 0.4104], ["As", 0.114, 0.3849, 0.3529], ["As", 0.3746, 0.1287, 0.3607], ["As", 0.1356, 0.8731, 0.3632], ["As", 0.3875, 0.64, 0.3621], ["As", 0.6322, 0.3692, 0.3635], ["As", 0.8832, 0.1122, 0.3655], ["As", 0.6352, 0.8737, 0.3627], ["As", 0.8681, 0.6365, 0.3645], ["Ga", 0.9901, 0.2427, 0.3193], ["Ga", 0.2504, 0.0023, 0.3211], ["Ga", 0.0045, 0.7531, 0.322], ["Ga", 0.2604, 0.5144, 0.3202], ["Ga", 0.4998, 0.2512, 0.3205], ["Ga", 0.7506, 0.9979, 0.3208], ["Ga", 0.5088, 0.7559, 0.3203], ["Ga", 0.7525, 0.5001, 0.3215], ["As", 0.125, 0.125, 0.2801], ["As", 0.375, 0.375, 0.2801], ["As", 0.125, 0.625, 0.2801], ["As", 0.375, 0.875, 0.2801], ["As", 0.625, 0.125, 0.2801], ["As", 0.875, 0.375, 0.2801], ["As", 0.625, 0.625, 0.2801], ["As", 0.875, 0.875, 0.2801], ["Ga", 0.0, 0.0, 0.2401], ["Ga", 0.25, 0.25, 0.2401], ["Ga", 0.0, 0.5, 0.2401], ["Ga", 0.25, 0.75, 0.2401], ["Ga", 0.5, 0.0, 0.2401], ["Ga", 0.75, 0.25, 0.2401], ["Ga", 0.5, 0.5, 0.2401], ["Ga", 0.75, 0.75, 0.2401], ["As", 0.125, 0.375, 0.2001], ["As", 0.375, 0.125, 0.2001], ["As", 0.125, 0.875, 0.2001], ["As", 0.375, 0.625, 0.2001], ["As", 0.625, 0.375, 0.2001], ["As", 0.875, 0.125, 0.2001], ["As", 0.625, 0.875, 0.2001], ["As", 0.875, 0.625, 0.2001], ["Ga", 0.0, 0.25, 0.1601], ["Ga", 0.25, 0.0, 0.1601], ["Ga", 0.0, 0.75, 0.1601], ["Ga", 0.25, 0.5, 0.1601], ["Ga", 0.5, 0.25, 0.1601], ["Ga", 0.75, 0.0, 0.1601], ["Ga", 0.5, 0.75, 0.1601], ["Ga", 0.75, 0.5, 0.1601], ["As", 0.125, 0.125, 0.12], ["As", 0.375, 0.375, 0.12], ["As", 0.125, 0.625, 0.12], ["As", 0.375, 0.875, 0.12], ["As", 0.625, 0.125, 0.12], ["As", 0.875, 0.375, 0.12], ["As", 0.625, 0.625, 0.12], ["As", 0.875, 0.875, 0.12], ["Ga", 0.998, 0.0007, 0.0795], ["Ga", 0.2474, 0.2506, 0.08], ["Ga", 0.0007, 0.5008, 0.0814], ["Ga", 0.2504, 0.7556, 0.0781], ["Ga", 0.5015, 0.9957, 0.0774], ["Ga", 0.7456, 0.247, 0.078], ["Ga", 0.5036, 0.497, 0.078], ["Ga", 0.7526, 0.7453, 0.0796], ["As", 0.116, 0.3749, 0.0408], ["As", 0.3556, 0.117, 0.0374], ["As", 0.1209, 0.8815, 0.0385], ["As", 0.3878, 0.6353, 0.0373], ["As", 0.6141, 0.3584, 0.0357], ["As", 0.8675, 0.1171, 0.038], ["As", 0.6311, 0.8622, 0.0362], ["As", 0.8755, 0.6143, 0.0403], ["Ga", 0.9832, 0.2533, 0.9977], ["Ga", 0.1843, 0.0477, 0.9946], ["Ga", 0.987, 0.7566, 0.0022], ["Ga", 0.2808, 0.4738, 0.0113], ["Ga", 0.4258, 0.2572, 0.9907], ["Ga", 0.7877, 0.9517, 0.9947], ["Ga", 0.5613, 0.6944, 0.9935], ["Ga", 0.7626, 0.4779, 0.9986], ["La", 0.9675, 0.9446, 0.6505], ["O", 0.389, 0.2092, 0.7182], ["La", 0.7715, 0.7297, 0.9251], ["N", 0.8834, 0.5732, 0.901], ["La", 0.608, 0.3266, 0.4803], ["N", 0.2723, 0.0474, 0.5218], ["La", 0.9873, 0.4171, 0.5323], ["La", 0.4577, 0.9934, 0.7328], ["N", 0.4162, 0.873, 0.7935], ["O", 0.4578, 0.965, 0.892], ["O", 0.6358, 0.0675, 0.7646], ["N", 0.5182, 0.396, 0.5433], ["O", 0.6913, 0.7594, 0.4531], ["O", 0.5392, 0.8666, 0.5099], ["O", 0.9709, 0.6433, 0.5387], ["La", 0.0148, 0.2, 0.7773], ["N", 0.6361, 0.7104, 0.8522], ["O", 0.513, 0.5055, 0.4517], ["La", 0.0023, 0.2454, 0.4418], ["O", 0.6897, 0.0213, 0.958], ["O", 0.3147, 0.1547, 0.8573], ["La", 0.5091, 0.1625, 0.8768], ["N", 0.8311, 0.7954, 0.6337], ["O", 0.6643, 0.3307, 0.8995], ["O", 0.1671, 0.3239, 0.7558], ["N", 0.0612, 0.9168, 0.5891], ["N", 0.2773, 0.9781, 0.6721], ["La", 0.0254, 0.7015, 0.4709], ["La", 0.1874, 0.1311, 0.7014], ["La", 0.8458, 0.7869, 0.5679], ["O", 0.0905, 0.0134, 0.7996], ["La", 0.2301, 0.0349, 0.6066], ["O", 0.2237, 0.7054, 0.4471], ["N", 0.6107, 0.101, 0.429], ["La", 0.706, 0.2176, 0.9584], ["La", 0.3011, 0.1099, 0.4575], ["O", 0.8185, 0.97, 0.5365], ["N", 0.1927, 0.2745, 0.4401], ["La", 0.3532, 0.4962, 0.5715], ["O", 0.3557, 0.4065, 0.4047], ["N", 0.8544, 0.3341, 0.5818], ["La", 0.7094, 0.219, 0.8053], ["O", 0.5997, 0.0082, 0.6861], ["La", 0.9153, 0.9993, 0.8512], ["La", 0.5137, 0.4537, 0.9347], ["O", 0.8312, 0.2646, 0.753], ["N", 0.6573, 0.5784, 0.9695], ["O", 0.2307, 0.6025, 0.6232], ["O", 0.9063, 0.2091, 0.832], ["O", 0.4116, 0.2642, 0.4828], ["O", 0.0854, 0.6839, 0.9653], ["N", 0.0926, 0.1626, 0.9701], ["O", 0.4227, 0.5429, 0.8834], ["O", 0.2359, 0.7686, 0.8776], ["La", 0.9233, 0.6331, 0.6762], ["O", 0.919, 0.8246, 0.8835], ["O", 0.689, 0.0635, 0.8483], ["O", 0.0661, 0.6234, 0.8126], ["O", 0.0791, 0.0487, 0.4494], ["La", 0.5967, 0.6452, 0.4937], ["N", 0.127, 0.1894, 0.6446], ["O", 0.2991, 0.516, 0.7994], ["La", 0.643, 0.7852, 0.6721], ["La", 0.1541, 0.7327, 0.5714], ["La", 0.6904, 0.4717, 0.5699], ["La", 0.3281, 0.8399, 0.4933], ["La", 0.7599, 0.1172, 0.7092], ["O", 0.5163, 0.7716, 0.9483], ["O", 0.3828, 0.3588, 0.6286], ["La", 0.2057, 0.5563, 0.8583], ["La", 0.057, 0.0236, 0.5207], ["La", 0.2338, 0.4471, 0.6647], ["O", 0.0132, 0.4888, 0.4462], ["O", 0.5571, 0.1354, 0.5987], ["N", 0.8888, 0.8471, 0.9705], ["N", 0.9073, 0.8558, 0.437], ["O", 0.2647, 0.5951, 0.7156], ["N", 0.8507, 0.8641, 0.8006], ["N", 0.3845, 0.9073, 0.4294], ["O", 0.4661, 0.7908, 0.7122], ["O", 0.52, 0.2976, 0.8195], ["O", 0.5013, 0.7293, 0.633], ["La", 0.0965, 0.855, 0.9246], ["O", 0.9128, 0.5574, 0.7401], ["La", 0.8736, 0.6736, 0.8349], ["La", 0.9455, 0.2896, 0.6409], ["O", 0.7236, 0.6056, 0.6903], ["La", 0.4515, 0.7578, 0.8859], ["La", 0.8691, 0.3821, 0.8772], ["O", 0.6642, 0.681, 0.5579], ["La", 0.1061, 0.5258, 0.757], ["N", 0.3502, 0.394, 0.9726], ["La", 0.0257, 0.5001, 0.9466], ["La", 0.3819, 0.3424, 0.7733], ["La", 0.0048, 0.8758, 0.7581], ["La", 0.7534, 0.1373, 0.5752], ["O", 0.0227, 0.7949, 0.6969], ["O", 0.976, 0.225, 0.5031], ["N", 0.4944, 0.1973, 0.9459], ["N", 0.197, 0.4496, 0.5321], ["La", 0.5079, 0.2208, 0.6583], ["O", 0.6705, 0.2965, 0.6893], ["O", 0.2586, 0.9702, 0.9543], ["La", 0.7303, 0.4595, 0.7348], ["N", 0.8703, 0.3623, 0.9722], ["La", 0.6349, 0.8972, 0.8135], ["La", 0.3157, 0.7698, 0.6633], ["La", 0.6866, 0.9702, 0.4825], ["La", 0.2613, 0.966, 0.8395], ["La", 0.4065, 0.6756, 0.7625], ["O", 0.1234, 0.8256, 0.5104], ["O", 0.838, 0.1103, 0.6412], ["La", 0.5006, 0.8137, 0.5749], ["O", 0.6304, 0.1513, 0.5186], ["N", 0.0988, 0.3953, 0.8927], ["La", 0.1807, 0.2054, 0.9093], ["O", 0.5408, 0.5064, 0.767], ["O", 0.7726, 0.4562, 0.8223], ["O", 0.3879, 0.6841, 0.537], ["O", 0.734, 0.473, 0.5071], ["O", 0.0333, 0.4565, 0.6698], ["La", 0.4415, 0.1963, 0.5465], ["La", 0.2902, 0.4379, 0.4707], ["La", 0.4674, 0.9781, 0.9591], ["O", 0.3109, 0.8462, 0.5975], ["O", 0.1003, 0.0233, 0.8836], ["O", 0.9752, 0.0558, 0.7236], ["La", 0.582, 0.509, 0.8351]]}, "definitions": "The barrier for holes is the channel's valence edge less the insulator's, and that for electrons is the insulator's conduction edge less the channel's. By our own rule, the glass's valence edge passes over one filled level for every 20 anions, which in oxides usually puts it 0.2 to 0.7 eV under the highest, and with nitrogen can put it further. Its conduction edge passes over up to as many empty levels that are spread over fewer than ten atoms.", "run_times": ["r²SCAN and HSE06 on the channel's crystal in our DFT code (8 atoms): 46 s on 16 vCPUs (Intel Xeon).", "melt, quench and vibrations of the glass with PET-MAD, 6 runs (92 atoms): 809 to 1,671 s each on 4 vCPUs (AMD EPYC, Intel Xeon).", "r²SCAN relaxation of the glass in our DFT code, 6 runs (92 atoms): 412 to 1,314 s each on 16 vCPUs (AMD EPYC).", "levels of the glass in our DFT code, once with HSE06 and twice with dielectric-dependent PBE0, 6 runs (92 atoms): 327 to 481 s each on 16 vCPUs (AMD EPYC).", "melt and quench of the insulator on the channel with PET-MAD, 10 runs (216 atoms): 580 to 2,804 s each on 16 vCPUs (AMD EPYC, Intel Xeon).", "r²SCAN relaxation of the stack in our DFT code, 10 runs (216 atoms): 360 to 957 s each on 16 vCPUs (AMD EPYC, Intel Xeon)."]}